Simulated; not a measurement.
{"formula": "C10H8AgClN2", "space_group": "C2/c", "property": "lattice thermal conductivity", "of": {"temperature_K": 600}, "method": {"name": "the phonons' Boltzmann equation by relaxation times, with three-phonon and isotope scattering, and wave-like tunnelling between branches, on forces from r²SCAN+rVV10", "program": "The DFT code and phono3py 4.13, with our own scripts for the force constants", "known_error": "In our tests near 300 K, some in PBEsol, crystals that were too anharmonic for this method or had imaginary modes came out at 0.3 to 4 times the measured value."}, "notes": ["Hydrogen's zero-point motion is large, and its effect on the force constants is left out.", "Wavevectors q are in the reciprocal axes of the conventional cell.", "The remaining notes are on the crystal's structure and ground state.", "r²SCAN+rVV10 puts Cu's and Ag's filled d levels too high, so such a compound's gap is typically 0.6 to 1.1 eV too narrow, and can close."], "caution": "Some of these results are doubtful; see the notes after them.", "structure": {"cell": {"a": 12.827, "b": 13.328, "c": 5.833, "beta": 116.54}, "sites": [["Ag", "4e", 0, 0.0822, 0.25], ["C", "8f", 0.064, 0.3648, 0.3128], ["C", "8f", 0.1256, 0.3988, 0.1821], ["C", "8f", 0.1285, 0.3368, 0.5687], ["C", "8f", 0.2458, 0.4059, 0.3103], ["C", "8f", 0.2487, 0.3467, 0.6828], ["N", "8f", 0.1929, 0.1186, 0.4422], ["H", "8f", 0.0803, 0.4229, -0.0158], ["H", "8f", 0.086, 0.3039, 0.6749], ["H", "8f", 0.198, 0.1729, 0.1178], ["H", "8f", 0.2034, 0.068, 0.7849], ["Cl", "4e", 0, 0.8798, 0.25]], "relaxed_in": "r²SCAN+rVV10", "starting_structure": "a measured one from the Crystallography Open Database"}, "values": {"conductivity_W_per_m_K": null}, "ground_state": {"method": "r²SCAN+rVV10", "program": "dft", "energy_above_hull_meV_per_atom": 236, "magnetic_order": "none"}, "notes_on_the_results": {"notes": ["The conductivity isn't settled, since the fitted force constants give imaginary phonons, among them one of 18i cm⁻¹ at the zone-boundary point q = (1, 0, 0) (in the Brillouin zone of C2/c), with 40% of its kinetic energy on C, 37% on Ag, 11% on Cl and 10% on N, so the crystal may be unstable at 0 K in this method, though the error from the fit or the k-points can be as large in a soft mode.", "With the imaginary modes simply left out, phono3py gives 1.3 W/(m K) at 600 K, as a mean over directions, with principal values from 0.39 to 1.8. That is by relaxation times and tunnelling, and without four-phonon scattering. It may be far off, and counts as no value. In our test in DFT, five real crystals with modes of up to 110i cm⁻¹ came out at 0.3 to 1.9 times their measured conductivities.", "Its harmonic spectrum, by frozen waves, leaves it unsettled whether any mode is imaginary. The lowest came out at 16i cm⁻¹ at the zone-boundary point q = (1, 0, 0)."]}, "run_times": {"this_property": ["Drawing of randomly displaced supercells: 9 s on 4 vCPUs (AMD EPYC).", "r²SCAN+rVV10 single point, 74 runs: from 12 s (176 atoms, 3 k-points) to 67 s (132 atoms, 18 k-points) on 16 vCPUs (Intel Xeon), summing to 34 min.", "r²SCAN DFPT permittivity and Born charges with their ground state (44 atoms, 45 k-points, further k-points of its own for the field's response): 78 s on 16 vCPUs (Intel Xeon).", "phono3py, harmonic phonons, after a fit of force constants to given forces (44 atoms, 90 q-points): 14 min on 16 vCPUs (AMD EPYC).", "phono3py, phonon Boltzmann transport by relaxation times with three-phonon scattering, after a fit of force constants to given forces (44 atoms, 90 q-points): 19 min on 16 vCPUs (AMD EPYC).", "Together these used 18 vCPU-hours."]}}